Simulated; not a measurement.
{"formula": "Mg2ZnS3", "space_group": "Cc", "property": "point defect", "of": {"defect": "Zn on S's site", "site": ["S", "4a", 0.3816, 0.0777, 0.1346]}, "method": {"name": "HSE06 supercell at one k-point, with the atoms held where r²SCAN left them after a search in PBEsol, and corrected for its size", "program": "VASP 6.6.1, with our DFT code for the band gap and the permittivities, and pydefect 0.10.1 for the correction"}, "notes": ["Charges from +4 to −4 were calculated, in a supercell of 48 atoms whose images lie 10.4 Å apart. There, at one mean-value k-point, away from Γ, VASP relaxed 35 defect structures with PBEsol, and then, with r²SCAN, the best at each charge that the defect held. A relaxation stops, often at its first step in the second functional, once it is predicted to gain under 4 meV more in the first or 8 meV in the second, and that gain is counted. One that runs out of steps may have up to 50 meV left. The size correction (after Kumagai and Oba) uses a static permittivity of 7.0. Of three sites it is on the one that is lowest at a charge of −4, by 0.57 and 1.10 eV in PBEsol. Its other charges were started only there, and on another site its levels may differ.", "The remaining notes are on the crystal's structure and ground state.", "The gap in r²SCAN is typically 20 to 30% too narrow, by our tests."], "caution": "Some of these results are doubtful; see the notes after them.", "values": {"host_band_gap_eV": 4.1, "stable_charges": [4, 2, 1, 0, -1], "further_charges_may_be_stable": true, "transition_levels": [{"charges": "+4/+2", "above_valence_band_eV": 0.66, "below_conduction_band_eV": 3.44}, {"charges": "+2/+1", "above_valence_band_eV": 2.25, "below_conduction_band_eV": 1.85}, {"charges": "+1/0", "above_valence_band_eV": 2.51, "below_conduction_band_eV": 1.58}, {"charges": "0/-1", "above_valence_band_eV": 3.6, "below_conduction_band_eV": 0.5}]}, "structure": {"cell": {"a": 6.821, "b": 11.833, "c": 6.811, "beta": 109.32}, "sites": [["Mg", "4a", 0, 0.0836, 0], ["Mg", "4a", 0.001, 0.2529, 0.5003], ["Zn", "4a", 0.0017, 0.4187, 0.0016], ["S", "4a", 0.3662, 0.4156, 0.1202], ["S", "4a", 0.3795, 0.2439, 0.6211], ["S", "4a", 0.3816, 0.0777, 0.1346]], "relaxed_in": "r²SCAN", "starting_structure": "a calculated one from the Alexandria database"}, "ground_state": {"method": "r²SCAN", "program": "our DFT code", "energy_above_hull_meV_per_atom": 31, "magnetic_order": "none"}, "notes_on_the_results": {"notes": ["VASP then ran HSE06 on seven of the defect's structures and on the perfect cell, with the atoms held. Those are the states that were stable in r²SCAN or might become so, and the hybrid hasn't tested any other charge. The valence-band top is the perfect cell's highest level, moved by r²SCAN's step from its k-point to the true top, and the gap of 4.1 eV is HSE06's by our DFT code.", "As the Fermi level rises through the gap, the defect's charge goes from +4 to +2, then +1, then 0, then −1. (+4/+2) lies 0.66 eV above the valence-band top and 3.44 eV below the conduction-band bottom. It takes more than one electron at once, but there the charge +3 lies 0.08 eV higher, so near that a negative U isn't shown. (+2/+1) lies 2.25 eV above the valence-band top and 1.85 eV below the conduction-band bottom. (+1/0) lies 2.51 eV above the valence-band top and 1.58 eV below the conduction-band bottom. (0/−1) lies 3.60 eV above the valence-band top and 0.50 eV below the conduction-band bottom.", "Counting from the valence-band top, the study from r²SCAN's energies, in the same gap, has (+4/+2) at 0.60 eV; (+2/+1) at 2.14 eV; (+1/0) at 2.50 eV; (0/−1) at 3.53 eV.", "At a charge of −1, with one unpaired electron and 65% of the atoms' spin on two Zn and one Mg, it has 2 Zn at 2.32 to 2.35 Å and 2 Mg at 2.60 to 2.64 Å, where S had 2 Zn at 2.35 Å and 2 Mg at 2.45 Å, and lies 0.4 Å off the site, and one Zn atom has moved 0.7 Å off its site. At a charge of 0, it has 2 Zn at 2.35 Å and 2 Mg at 2.73 to 2.76 Å, where S had 2 Zn at 2.35 Å and 2 Mg at 2.45 Å, and lies 0.4 Å off the site. At a charge of +1, with one unpaired electron and 69% of the atoms' spin on three Zn, it has 2 Zn at 2.47 Å and 2 Mg at 2.96 to 2.99 Å, where S had 2 Zn at 2.35 Å and 2 Mg at 2.45 Å, and lies 0.4 Å off the site. At a charge of +2, it has 2 Zn at 2.64 to 2.69 Å, 3 S at 2.75 to 2.89 Å and 1 Mg at 2.80 Å, where S had 2 Zn at 2.35 Å and 2 Mg at 2.45 Å (of which 1 Mg is now 4.20 Å away), and lies 1.4 Å off the site. At a charge of +4, it has 3 S at 2.24 to 2.28 Å, where S had 2 Zn at 2.35 Å and 2 Mg at 2.45 Å (of which 2 Mg are now 3.56 to 5.43 Å away and 2 Zn are now 3.36 to 3.50 Å away), and lies 2.6 Å off the site, and one Mg atom has moved 1.0 Å away from the defect's site.", "At a charge of +4 it has moved so far that it is really an interstitial beside a vacancy. Only the nearest neighbours are listed, so longer bonds may be left out.", "HSE06 often makes so wide a gap too narrow, by a few tenths of an eV or, in the widest, by over 2 eV, so levels may lie further from one edge or both than is given, and one just inside the true gap may be missed."], "on_the_method": {"known_error": "This sort of defect wasn't checked systematically, but donors' levels deeper than 0.1 eV were 0.3 eV from measured ones on average, and anion vacancies' 0.5 eV."}}, "run_times": {"this_property": ["Our DFT code, r²SCAN single point (12 atoms, 36 k-points): 10 s on 4 vCPUs (Intel Xeon Platinum 8488C).", "Our DFT code, HSE06 single point with band energies (12 atoms, 3×3×3 k-mesh, bands at 2 k-points): 57 s on 16 vCPUs (AMD EPYC).", "Our DFT code, r²SCAN single point with band energies (12 atoms, 80 k-points, bands at 4 k-points): 16 s on 4 vCPUs (Intel Xeon 6975P-C).", "Our DFT code, r²SCAN DFPT Γ-point phonons, permittivity and Born charges with their ground state (12 atoms, 36 k-points, further k-points of its own for the field's response): 44 s on 16 vCPUs (AMD EPYC).", "pydefect, finite-size charge corrections, 44 runs: 2 to 4 s each on 4 vCPUs, summing to 2.1 min.", "Its runs, timed or not, include those on the perfect crystal, and the semilocal search for the defect's structures."]}}